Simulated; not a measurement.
{"formula": "ZnSnSb2", "space_group": "I-42d", "property": "a calculation that gave no result", "of": "the electronic and static permittivities, Born charges and optical vibrations at Γ", "method": {"name": "the dielectric response, starting from the crystal as relaxed in HSEsol", "program": "our DFT code", "in_general": "Perturbation theory gives the electronic permittivity and, except in most magnets, the Born charges. Where it can't take the ground state's functional, another stands in. Harmonic vibrations give the ions' part. Against measurements, r²SCAN's electronic permittivity was typically 5% off (HSE06's 2%), at worst 31% high or 66% low, and the top frequency 3%. Across 120 crystals, r²SCAN's static permittivity was typically 4% off below 20, and 21% above. Our DFT code gives the electrons' response and force constants. A repeat uses VASP. Our own scripts take slopes where runs give only forces or Berry phases, impose symmetry and sum rules, find the modes, and apply Gonze and Lee's formulas."}, "notes": ["Its times may leave out other runs that it had begun."], "structure": {"cell": {"a": 6.251, "c": 12.544}, "sites": [["Zn", "4a", 0, 0, 0], ["Sn", "4b", 0, 0, 0.5], ["Sb", "8d", 0.2264, 0.25, 0.125]], "relaxed_in": "HSEsol", "starting_structure": "a calculated one from the Materials Project"}, "notes_on_the_results": {"notes": ["The electrons, or their response, did not reach self-consistency."]}, "run_times": {"this_calculation": ["Our DFT code, HSEsol DFPT Γ-point phonons with their ground state, with its SCF unconverged, 2 runs (8 atoms, 32 k-points): 14 to 23 s each on 16 vCPUs (AMD EPYC)."]}}